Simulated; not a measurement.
{"property": "migration barrier, by several methods", "host": "ZnO", "host_structure": "wurtzite", "defect": "interstitial Ge", "charge": 2, "unpaired_electrons": 0, "definition": "The highest point of the lowest path that was found on which the guest can travel without end in at least one direction, counted from the defect's lowest form (a form is a relaxed local minimum), at a fixed charge and spin. As for diffusion in equilibrium, the path needn't pass through that form, though a guest that starts there has to get out of it first. The guest may take a host atom's site while that atom stays beside it (within 3.3 Å for the lowest form, unless the path has a lower one, and about 4.7 Å on the way, or 0.3 Å more in the larger cell). It leaves out the energy to form the defect, and any trapping at others. That path is r²SCAN's, for travel within the (0 0 1) plane. A rough first look in r²SCAN tried the charges +4, +2 and 0, and set aside 0, for which it had no lowest form that held its carriers. This one was taken as the lowest of the rest over part of the gap. It needn't be the stable one at a given Fermi level.", "in_every_method": "The structures are r²SCAN's, in fixed supercells on the host's r²SCAN lattice, and the other methods' values are at those. A method shares the doubts of those that it builds on. There is no zero-point, thermal or spin–orbit term, and the two functionals have no added dispersion term. The values are for supercells with no spin polarisation, and a state with opposite moments on two parts of the defect can be lower. A charged cell has a uniform background, and no correction, which would nearly cancel in a barrier.", "check_against_measurements": "The only measured barriers of interstitials in oxides were of H, Li and He in TiO₂, SnO₂ and In₂O₃. The methods agreed far better with each other than with those. The search can miss a lower form or path, which no later method would mend, and a measured barrier can include trapping or be along a harder direction.", "methods": [{"method": "r²SCAN", "program": "dft", "how": "Plane-wave PAW DFT, on the host's r²SCAN lattice, with the supercell fixed and all atoms free. Forms were relaxed from many starts and joined by climbing-image elastic bands, in r²SCAN at 420 eV, in 96 sites with one mean-value k-point. The search then went on from its low forms and hops in 300 sites with one mean-value k-point. In all it took 161 relaxations and 148 bands in r²SCAN. r²SCAN's barrier is from single points on the deciding structures, at 520 eV with 2×2×2 k-points. Those runs were made earlier, and aren't among the times below.", "known_error": "It missed 5 measured barriers in oxides by 0.42 eV on average (at worst 1.16 too low).", "doubts": ["Some of these results are doubtful; see the notes after them."], "barrier_eV": 0.62, "notes_on_the_results": {"doubts": ["In r²SCAN a form with the displaced host atom further from the guest, or the host further rearranged, lies up to 0.3 eV below the lowest compact form. It isn't the zero here, so the barrier may be too low by that much, or the defect may break up before it travels."]}}, {"method": "HSE06", "program": "dft", "how": "r²SCAN's value, plus the change from r²SCAN to HSE06 in self-consistent single points, in 96 sites at 520 eV with one mean-value k-point.", "known_error": "It missed 5 measured barriers in oxides by 0.44 eV on average (at worst 1.17 too low).", "barrier_eV": 0.73}, {"method": "RPA+ on r²SCAN's orbitals", "program": "dft", "how": "r²SCAN's value, plus the change from r²SCAN to exact exchange with random-phase correlation and a local short-range correction, evaluated once on r²SCAN's orbitals. That is for the whole cell of 96 sites at 500 eV, without the cores' correlation, at the one k-point (½, ½, 0).", "known_error": "It missed 5 measured barriers in oxides by 0.47 eV on average (at worst 1.16 too low). Another k-point moved its change by up to 0.24 eV in a test with a small gap, and by 0.03 or less in four others.", "barrier_eV": 0.75, "each_run_with_its_scf": ["33.1 minutes on 32 vCPUs, with 27 GiB", "31.8 minutes on 32 vCPUs, with 26 GiB"]}, {"method": "RPA+ on HSE06's orbitals", "program": "dft", "how": "HSE06's value, plus the change from HSE06 to exact exchange with random-phase correlation and a local short-range correction, evaluated once on HSE06's orbitals. That is for the whole cell of 96 sites at 500 eV, without the cores' correlation, at the one k-point (½, ½, 0).", "known_error": "It missed 5 measured barriers in oxides by 0.47 eV on average (at worst 1.16 too low). Other k-points moved its change by up to 0.05 eV in five hops in Si and Ge.", "barrier_eV": 0.74, "each_run_with_its_scf": ["45.3 minutes on 32 vCPUs, with 35 GiB", "48.7 minutes on 32 vCPUs, with 35 GiB"]}, {"method": "CCSD(T) embedded in RPA+", "program": "dft", "how": "The value in RPA+ on HSE06's orbitals, plus the change when coupled cluster with singles, doubles and perturbative triples replaces it for a region around the defect, in the same cell and at the same k-point. It keeps about 8 to 11 virtual natural orbitals for each occupied one, with an MP2 correction for more. The rest of the crystal stays in RPA+.", "known_error": "It missed 5 measured barriers in oxides by 0.46 eV on average (at worst 1.13 too low). A larger region or more virtual orbitals moved it by up to 0.03 eV in five simple closed-shell hops.", "why_null": "It wasn't run, since a region of whole shells, with all the nearest neighbours of the atoms that change, would have over about 48 occupied orbitals, the limit that was set for these machines' memory.", "barrier_eV": null}], "structures": {"about": "r²SCAN's places in the smaller cell, in Å, of the atoms near the change, at the minimum and then at the saddle, where like atoms are paired by nearness. The saddle needn't lie beside the minimum, so the arrows needn't show a single hop, and an atom's periodic image may be nearer to the guest than the place that is shown.", "unit_cell_ang": [[3.235, 0.0, 0.0], [-1.618, 2.802, 0.0], [0.0, 0.0, 5.211]], "supercell_ang": [[0.0, 0.0, 10.422], [0.0, 11.207, 0.0], [-9.705, -5.603, 0.0]], "atoms": ["Ge 0.00 0.00 0.00 → -0.31 0.87 0.82", "O 0.00 -0.01 3.21 → -0.29 0.09 2.46", "Zn 1.17 -0.68 1.84 → 1.00 -0.41 -0.85", "O -1.52 0.87 -0.46 → -1.83 1.00 -0.21", "O -0.12 -1.75 -0.63 → -0.02 -1.92 -0.49", "O 1.45 0.97 -0.64 → 2.05 1.13 -0.73", "Zn -1.70 0.98 2.99 → -1.97 1.03 3.15", "O 1.47 -2.63 2.21 → 1.49 -2.75 2.25", "O 3.01 0.04 2.22 → 3.13 0.06 2.23", "Zn -0.32 -2.08 3.25 → -0.13 -1.88 2.93", "Zn 1.64 1.31 3.25 → 1.58 1.01 2.98", "Zn -0.08 0.04 5.33 → -0.07 0.03 5.55", "O -0.08 0.04 -3.07 → 0.05 0.02 -2.79", "O 3.13 -1.81 -0.35 → 3.04 -1.73 -0.40", "Zn 1.56 1.01 -2.67 → 1.79 1.17 -2.73", "Zn -0.10 -1.87 -2.66 → -0.13 -2.02 -2.55", "Zn 3.28 -1.90 2.93 → 3.14 -1.83 2.83", "Zn -1.68 2.83 0.24 → -1.80 3.04 0.23", "O -1.79 1.03 4.96 → -1.71 0.97 5.04", "Zn 3.16 0.09 0.13 → 3.41 0.11 0.30", "O -1.67 2.78 2.21 → -1.69 2.77 2.21", "Zn 1.51 -2.79 0.12 → 1.56 -2.88 0.31", "O -0.11 -1.98 5.13 → -0.08 -1.82 4.90", "O 1.66 1.08 5.14 → 1.54 0.98 4.92", "Zn 1.54 2.84 0.20 → 1.59 2.83 0.20", "O 1.54 2.88 2.18 → 1.53 2.81 2.21", "Zn 3.18 -1.84 -2.35 → 3.19 -1.84 -2.41", "O -3.25 0.05 2.21 → -3.40 0.05 2.29", "O -0.08 3.77 -0.36 → -0.08 3.76 -0.37", "O -1.72 -2.78 2.18 → -1.72 -2.75 2.22", "Zn -1.70 0.97 -2.55 → -1.65 0.95 -2.30", "O 3.21 0.01 -2.95 → 3.27 -0.01 -3.10", "Zn -1.69 -2.76 0.20 → -1.69 -2.72 0.25", "O 1.59 -2.80 -2.94 → 1.58 -2.78 -3.02"]}, "run_times": ["r²SCAN single point, in the DFT code, 2 runs (97 atoms): 8 to 9 s each on 16 vCPUs (AMD EPYC).", "HSE06 single point, in the DFT code, 2 runs (97 atoms): 54 to 64 s each on 16 vCPUs (AMD EPYC).", "RPA+ single point on r²SCAN's orbitals, in the DFT code, 2 runs (97 atoms): 1,911 to 1,986 s each on 32 vCPUs (AMD EPYC).", "RPA+ single point on HSE06's orbitals, in the DFT code, 2 runs (97 atoms): 2,718 to 2,925 s each on 32 vCPUs (AMD EPYC)."]}